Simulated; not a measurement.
{"formula": "Sc4NiZnGa2", "space_group": "R-3m", "property": "Bader charges", "method": {"name": "r²SCAN, with Bader's analysis of the density", "program": "our DFT code", "known_error": "In our tests on over 100 crystals, our DFT code's and VASP's mean charges of an element differed by 0.01 e in the median, and by about 0.3 e at most, in perchlorates, where our DFT code's match a calculation with all the electrons."}, "notes": ["A Bader charge is not an oxidation state: in a salt it's usually smaller, and in an alloy it also counts how the atoms share the space.", "Our own script averages the atoms' charges, and gives any maximum of the density on a bond between two like atoms of a non-metal or metalloid to those atoms.", "Electrons between the atoms, as in an electride, count as an atom's unless the density has a maximum there."], "structure": {"cell": {"a": 4.664, "c": 22.715}, "sites": [["Sc", "6c", 0, 0, 0.1206], ["Sc", "6c", 0, 0, 0.3716], ["Ni", "3a", 0, 0, 0], ["Zn", "3b", 0, 0, 0.5], ["Ga", "6c", 0, 0, 0.2474]], "relaxed_in": "r²SCAN", "starting_structure": "a calculated one from the Alexandria database"}, "values": {"mean_charges_e": {"Sc": 1.45, "Ni": -1.57, "Zn": -1.04, "Ga": -1.6}, "mean_basin_volumes_Å3": {"Sc": 11.8, "Ni": 22.6, "Zn": 21.9, "Ga": 25.5}}, "ground_state": {"method": "r²SCAN", "program": "our DFT code", "energy_above_hull_meV_per_atom": 27, "magnetic_order": "none"}, "run_times": {"this_property": ["Our DFT code, r²SCAN single point with Bader charges (8 atoms, 784 k-points): 19 s on 4 vCPUs (AMD EPYC)."]}}